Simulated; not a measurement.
{"formula": "HfNb2Pd", "space_group": "P4mm", "property": "optical response and colour of a metal", "method": {"name": "r²SCAN", "program": "dft", "known_error": "In our tests on 21 metals, its reflectance near 633 nm missed the measured one by 4 percentage points in the median, but by 19 to 28 in copper, TiN and AuAl₂, and in an earlier test by 38 in VN."}, "notes": ["The spectrum is that of independent particles, without local fields or spin–orbit coupling. The free electrons' damping isn't calculated, but taken as 0.1 eV. The transitions between bands are smeared by 0.1 eV, and their lifetimes, which would smooth peaks and dips, are left out.", "A reflectance is a flat surface's at normal incidence, and the colour is that of its mirror reflection in daylight. They and ε are means over polarisations. The film is free-standing and has that mean ε, and the sunlight is AM1.5G. The sphere is far smaller than the wavelength, and a value for a range is a mean over photon energy.", "The lowest plasmon is taken as the first energy at which ε₁ rises through zero with an ε₂ under 2, or under 5 if that zero is sharp. The strongest peak of energy loss can lie far higher. Over 8 eV ε₁ often grazes zero, so the plasmon can be many eV wide, and another zero could have counted. Its energy hasn't been tested against measurement."], "structure": {"cell": {"a": 3.338, "c": 6.485}, "sites": [["Hf", "1a", 0, 0, 0], ["Nb", "1a", 0, 0, 0.4922], ["Nb", "1b", 0.5, 0.5, 0.2659], ["Pd", "1b", 0.5, 0.5, 0.753]], "relaxed_in": "r²SCAN", "starting_structure": "a calculated one from the Alexandria database"}, "values": {"unscreened_plasma_energy_of_free_electrons_eV": 4.57, "least_unscreened_plasma_energy_over_polarisations_eV": 3.83, "polarisation_of_plasmon_and_onset": "across c", "lowest_plasmon_eV": 12.74, "interband_onset_eV": null, "reflectance_percent": {"450 nm": 56, "550 nm": 62, "633 nm": 65, "650 nm": 64}, "permittivity_at_633_nm": {"ε1": -7.5, "ε2": 29}, "interband_ε2": {"0.5 eV": 68, "0.75 eV": 79, "1 eV": 58, "1.25 eV": 40, "1.5 eV": 36, "2 eV": 28, "3 eV": 15, "5 eV": 12}, "plasmonic_quality_−ε1/ε2_at_633_nm": 0.26, "colour_CIELAB": {"L*": 83, "a*": 0, "b*": 6, "C*": 6}, "sunlight_absorbed_by_an_opaque_piece_percent": 35, "daylight_through_a_10_nm_film_percent": 18, "width_of_hyperbolic_range_eV": 0.0, "absorption_of_a_small_sphere_in_water_um2_per_um3": {"400 to 700 nm": 13, "700 to 1350 nm": 3.6}, "mean_interband_ε2_from_800_to_2500_nm": 56}, "ground_state": {"method": "r²SCAN", "program": "dft", "energy_above_hull_meV_per_atom": 103, "magnetic_order": "none"}, "notes_on_the_results": {"notes": ["The free electrons' plasma energy is 4.57 eV (4.9 across c and 3.8 along c). The plasmon is given for light polarised across c, where the crystal conducts best. With the transitions between bands, the lowest plasmon lies at 12.74 eV, where that polarisation's ε₁ rises through zero and ε₂, with the free electrons' part, is 1.8.", "For light polarised across c, the ε₂ of the transitions between bands is already over 1 at 0.3 eV, the lowest energy that is looked at, so no onset is given. A clear window, in which it stays under 1 just above the plasmon, is looked for only where the plasmon lies under 5 eV.", "The absorption of a small sphere of it in water has no strong, clear peak between 0.5 and 5 eV, but rises to 46 μm² per μm³ by 5 eV. The sphere's plasmon needs ε₁ near −3.5 and a small ε₂.", "From 3.25 eV to 4.20 eV, ε₁ is negative for one polarisation and positive for another, and that is the widest of several such stretches. But to count as hyperbolic it has to be larger in size than ε₂ in both, and no such range is 0.05 eV wide. Within that stretch it comes nearest at 3.36 eV, where ε is −1.3 + 13i across c and 1.4 + 14i along c."]}, "run_times": {"this_property": ["r²SCAN single point with independent-particle optics (4 atoms, 810 k-points, 405-point k-mesh for the optics, 79 bands, k·p interpolation between the k-points): 85 s on 4 vCPUs (Intel Xeon)."]}}